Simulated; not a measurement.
{"formula": "ScMgRhIn3", "space_group": "Pmma", "property": "plasma frequency and Fermi velocity", "method": {"name": "r²SCAN", "program": "The DFT code and BoltzTraP2 26.3.1", "known_error": "In our tests on 28 metals, its plasma frequencies missed the measured ones by 13% in the median and were mostly too high, most of all in the magnets Fe and FeSn, at 1.7 and 2.6 times the measured."}, "notes": ["BoltzTraP2 interpolated the bands from 966 irreducible k-points. The sums over the Fermi surface are at 300 K, without spin–orbit coupling. The plasma frequency is Drude's, unscreened. All electrons are taken to have one mean free path λ, which isn't calculated. Correlations that make electrons heavier are left out."], "values": {"plasma_frequency_eV": 3.35, "rms_fermi_velocity_1e5_m_per_s": 5.69, "resistivity_times_mean_free_path_1e-16_ohm_m2": 26.0, "lowest_plasma_frequency_eV": 2.87, "highest_plasma_frequency_eV": 4.03, "resistivity_times_mean_free_path_along_best_axis_1e-16_ohm_m2": 18.3, "resistivity_times_mean_free_path_along_worst_axis_1e-16_ohm_m2": 34.3}, "structure": {"cell": {"a": 8.697, "b": 3.881, "c": 7.338}, "sites": [["Sc", "2e", 0.25, 0, 0.4171], ["Mg", "2a", 0, 0, 0], ["Rh", "2e", 0.25, 0, 0.7978], ["In", "2f", 0.25, 0.5, 0.0771], ["In", "4j", 0.0499, 0.5, 0.6855]], "relaxed_in": "r²SCAN", "starting_structure": "a calculated one, made by putting other elements into a structure from the Materials Project or the Crystallography Open Database and relaxing it with the learned potential PET-OMat"}, "ground_state": {"method": "r²SCAN", "program": "dft", "energy_above_hull_meV_per_atom": 29, "magnetic_order": "none"}, "notes_on_the_results": {"notes": ["The plasma frequency is 4.03 eV along b, 3.03 along a and 2.87 along c, with a root mean square of 3.35. On their own k-mesh, these sums have 0.27 states per eV and atom at the Fermi level.", "The resistivity times λ is 18.3 × 10⁻¹⁶ Ω m² along b, 31.6 along a and 34.3 along c, with a harmonic mean of 26.0."]}, "run_times": {"this_property": ["r²SCAN single point with band energies, 7 runs (12 atoms, 200 k-points): from 9 s (bands at 65 k-points) to 37 s (bands at 966 k-points) on 16 vCPUs, summing to 2.3 min.", "BoltzTraP2, band interpolation and Boltzmann transport, 4 runs (12 atoms, 5 bands): from 4 s (156 irreducible k-points) to 9 s (966 irreducible k-points) on 4 vCPUs (AMD EPYC), summing to 25 s.", "Together these used 38 vCPU-minutes."]}}